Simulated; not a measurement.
{"formula": "YFe(AsO4)2", "space_group": "I-4m2", "property": "band gap", "method": {"name": "HSE06, without phonons or spin–orbit coupling", "program": "dft", "known_error": "In our tests on 44 magnetic insulators of 3d metals, HSE06 missed the measured gap, mostly an edge of absorption, by 0.7 eV on average, and was usually too wide."}, "notes": ["Whether the gap is direct is judged in the zone of the magnetic cell, which is twice as large as the crystal's primitive cell and folds its bands.", "Excitations within a partly filled d shell can absorb light far below this gap.", "The remaining notes are on the crystal's structure and ground state.", "r²SCAN+U can choose the wrong magnetic order, or give one to a crystal that really has none."], "values": {"band_gap_eV": 3.52, "gap_type": "direct", "least_direct_gap_eV": 3.52, "sizes_of_the_largest_moments_within_atomic_spheres_μB": {"Fe": 4.21}}, "structure": {"cell": {"a": 6.857, "c": 6.149}, "sites": [["Y", "2a", 0, 0, 0], ["Fe", "2c", 0, 0.5, 0.25], ["As", "2b", 0, 0, 0.5], ["As", "2d", 0, 0.5, 0.75], ["O", "8i", 0.1902, 0, 0.6765], ["O", "8i", 0.3214, 0, 0.0631]], "relaxed_in": "r²SCAN+U (U = 2.5 eV on Fe)", "starting_structure": "a calculated one from the Alexandria database"}, "ground_state": {"method": "r²SCAN+U", "program": "dft", "energy_above_hull_meV_per_atom": 95, "band_gap_eV": 2.37, "magnetic_order": "antiferromagnetic"}, "run_times": {"this_property": ["HSE06 single point with band energies (24 atoms, 32 k-points, bands at 2 k-points, spin-polarised): 1.7 min on 16 vCPUs (AMD EPYC)."]}}